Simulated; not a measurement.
{"formula": "MnSb2O6", "space_group": "C2/m", "property": "plasma frequency and Fermi velocity", "method": {"name": "r²SCAN+U (U = 1.7 eV on Mn)", "program": "The DFT code and BoltzTraP2 26.3.1", "known_error": "In our tests on 28 metals, its plasma frequencies missed the measured ones by 13% in the median and were mostly too high, most of all in the magnets Fe and FeSn, at 1.7 and 2.6 times the measured."}, "notes": ["BoltzTraP2 interpolated the bands from 676 irreducible k-points. The sums over the Fermi surface are at 300 K, without spin–orbit coupling, averaged over magnetic domains. The plasma frequency is Drude's, unscreened. All electrons are taken to have one mean free path λ, which isn't calculated. Correlations that make electrons heavier are left out.", "These figures depend on the U, and this method can leave a real Mott insulator metallic.", "These are the figures of the magnetic order that is given, and can change much with that order.", "The remaining notes are on the crystal's structure and ground state.", "r²SCAN+U can choose the wrong magnetic order, or give one to a crystal that really has none."], "caution": "Some of these results are doubtful; see the notes after them.", "values": {"plasma_frequency_eV": 0.77, "rms_fermi_velocity_1e5_m_per_s": 1.37, "resistivity_times_mean_free_path_1e-16_ohm_m2": 165, "lowest_plasma_frequency_eV": 0.68, "highest_plasma_frequency_eV": 0.84, "resistivity_times_mean_free_path_along_best_axis_1e-16_ohm_m2": 125, "resistivity_times_mean_free_path_along_worst_axis_1e-16_ohm_m2": 250}, "structure": {"cell": {"a": 9.112, "b": 6.824, "c": 7.331, "beta": 110.65}, "sites": [["Mn", "4i", 0.3405, 0, 0.343], ["Sb", "2a", 0, 0, 0], ["Sb", "2c", 0, 0, 0.5], ["Sb", "4i", 0.3276, 0, 0.8224], ["O", "4g", 0, 0.3065, 0], ["O", "4i", 0.0927, 0, 0.2861], ["O", "4i", 0.2246, 0, 0.0223], ["O", "4i", 0.4336, 0, 0.6434], ["O", "8j", 0.1632, 0.1872, 0.659]], "relaxed_in": "r²SCAN+U (U = 1.7 eV on Mn)", "starting_structure": "a calculated one from the Materials Project"}, "ground_state": {"method": "r²SCAN+U", "program": "dft", "energy_above_hull_meV_per_atom": 60, "magnetic_order": "antiferromagnetic"}, "notes_on_the_results": {"notes": ["The plasma frequency is 0.84 eV along a, 0.79 along b and 0.68 normal to the ab plane, with a root mean square of 0.77. On their own k-mesh, these sums have 0.14 states per eV and atom at the Fermi level.", "The resistivity times λ is 125 × 10⁻¹⁶ Ω m² at 4° from a, 161 along b and 250 at 4° from the normal to the ab plane, with a harmonic mean of 165.", "In this method it has few carriers, whose number rests on a slight overlap of the bands, so these figures are only rough.", "The remaining notes are on the crystal's structure and ground state.", "The crystal lies 60 meV per atom above another structure of this formula, a measured one (COD 1530956) in space group P321.", "The crystal comes out as a metal with its U, which suits insulators: a U favours moments, and an order of charges or orbitals that would open a gap can be missed."]}, "run_times": {"this_property": ["r²SCAN+U single point with band energies, 6 runs (36 atoms, 240 k-points, spin-polarised): from 2.6 min (bands at 338 k-points) to 9.8 min (bands at 320 k-points) on 16 vCPUs, summing to 33 min.", "BoltzTraP2, band interpolation and Boltzmann transport, 3 runs (36 atoms, 12 bands): from 3 s (86 irreducible k-points) to 6 s (676 irreducible k-points) on 4 vCPUs (Intel Xeon), summing to 13 s.", "Together these used 8.8 vCPU-hours."]}}